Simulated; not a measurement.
{"formula": "LaInBr4", "space_group": "R-3m", "property": "electric field gradients and quadrupole couplings", "method": {"name": "r²SCAN+rVV10", "program": "dft", "known_error": "In our tests on 74 crystals, 83 quadrupole couplings of various elements lay typically 10% from the measured ones, and within 25% four times in five, though small ones can be far off."}, "notes": ["The gradients are for atoms at rest. Vzz is the tensor's principal value of largest size. A coupling is the size of eQVzz/h, for the isotope's tabulated quadrupole moment Q (Stone, IAEA, INDC(NDS)-0833, 2021). A site's number counts its element's sites in the structure's order.", "Spin–orbit coupling is left out, which can move the gradients at and beside In. In our tests it moved some heavy elements' by next to nothing, and Bi's in Bi₂Se₃ by over half.", "The remaining notes are on the crystal's structure and ground state.", "The gap of a halide in r²SCAN+rVV10 is typically 25 to 35% too narrow, by our tests."], "caution": "The crystal's structure or ground state is in some doubt; see the notes after the results.", "values": {"sites": {"La": {"Vzz_1e21_V_per_m2": -11.3, "asymmetry": 0.0, "isotope": "139La", "quadrupole_coupling_size_MHz": 56.4, "highest_NQR_line_MHz": 12.1}, "In": {"Vzz_1e21_V_per_m2": 1.75, "asymmetry": 0.0, "isotope": "115In", "quadrupole_coupling_size_MHz": 32.6, "highest_NQR_line_MHz": 5.44}, "Br1": {"Vzz_1e21_V_per_m2": 3.37, "asymmetry": 0.0, "Vzz_axis": "along c (towards a neighbouring La)", "isotope": "79Br", "quadrupole_coupling_size_MHz": 25.2, "highest_NQR_line_MHz": 12.6}, "Br2": {"Vzz_1e21_V_per_m2": -6.12, "asymmetry": 0.0, "Vzz_axis": "along c (towards a neighbouring In)", "isotope": "79Br", "quadrupole_coupling_size_MHz": 45.7, "highest_NQR_line_MHz": 22.8}}}, "structure": {"cell": {"a": 5.285, "c": 25.46}, "sites": [["La", "3a", 0, 0, 0], ["In", "3b", 0, 0, 0.5], ["Br", "6c", 0, 0, 0.1147], ["Br", "6c", 0, 0, 0.3638]], "relaxed_in": "r²SCAN+rVV10", "starting_structure": "a calculated one from the Alexandria database"}, "ground_state": {"method": "r²SCAN+rVV10", "program": "dft", "energy_above_hull_meV_per_atom": 78, "magnetic_order": "none"}, "notes_on_the_results": {"notes": ["By Löwdin's projections, Br1's p orbital along the axis of Vzz holds 1.75 electrons, and the two across it 1.81 each on average; Br2's p orbital along the axis of Vzz holds 1.84 electrons, and the two across it 1.77 each on average. These counts move charge from anions to cations, so they compare only between sites with like neighbours, and to about 0.03 electron. In our tests an imbalance of under 0.2 electron followed the gradient poorly.", "The remaining notes are on the crystal's structure and ground state.", "The crystal's relaxation began in space group C2/m with 6 atoms in the primitive cell, and ended within 0.03 Å of the higher symmetry of space group R-3m.", "The crystal's strongest bonds, judged by their lengths, formed layers before its relaxation, and now form a three-dimensional network."]}, "run_times": {"this_property": ["r²SCAN+rVV10 single point with electric field gradients (6 atoms, 196 k-points): 17 s on 4 vCPUs (Intel Xeon).", "r²SCAN+rVV10 single point (6 atoms, 196 k-points): 16 s on 4 vCPUs (Intel Xeon).", "Together these used 2.2 vCPU-minutes."]}}